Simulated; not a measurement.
{"formula": "Sr4CoFeO8", "space_group": "Cmmm", "property": "Bader charges", "method": {"name": "r²SCAN+U (U = 2.3 eV on Co and 2.5 eV on Fe), with Bader's analysis of the density", "program": "our DFT code", "known_error": "In our tests on over 100 crystals, our DFT code's and VASP's mean charges of an element differed by 0.01 e in the median, and by about 0.3 e at most, in perchlorates, where our DFT code's match a calculation with all the electrons."}, "notes": ["Sites are numbered by element in the order of the structure's list, and are given only where an element's atoms differ by 0.05 e or more.", "A Bader charge is not an oxidation state: in a salt it's usually smaller, and in an alloy it also counts how the atoms share the space.", "Our own script averages the atoms' charges, and gives any maximum of the density on a bond between two like atoms of a non-metal or metalloid to those atoms.", "The remaining notes are on the crystal's structure and ground state.", "In our tests on oxides, the gap in r²SCAN with a U missed measured ones by 0.5 eV on average, and was about as often too wide as too narrow.", "r²SCAN+U can choose the wrong magnetic order, or give one to a crystal that really has none."], "caution": "The crystal's structure or ground state is in some doubt; see the notes after the results.", "values": {"mean_charges_e": {"Sr": 1.6, "Co": 1.73, "Fe": 1.97, "O": -1.26}, "charges_of_unlike_sites_e": {"O1": -1.31, "O2": -1.28, "O3": -1.22}, "mean_basin_volumes_Å3": {"Sr": 16.1, "Co": 7.1, "Fe": 6.3, "O": 13.3}}, "structure": {"cell": {"a": 5.471, "b": 12.305, "c": 5.47}, "sites": [["Sr", "4i", 0, 0.3587, 0], ["Sr", "4j", 0, 0.1412, 0.5], ["Co", "2a", 0, 0, 0], ["Fe", "2c", 0.5, 0, 0.5], ["O", "4i", 0, 0.1548, 0], ["O", "4j", 0, 0.343, 0.5], ["O", "8o", 0.2583, 0, 0.2583]], "relaxed_in": "r²SCAN+U (U = 2.3 eV on Co and 2.5 eV on Fe)", "starting_structure": "a guess, made by putting other elements into another crystal's structure, and relaxing or resizing it with learned potentials"}, "ground_state": {"method": "r²SCAN+U", "program": "our DFT code", "energy_above_hull_meV_per_atom": 0, "magnetic_order": "ferromagnetic", "kind_of_order_is_decided_in_this_method": false}, "notes_on_the_results": {"notes": ["The remaining notes are on the crystal's structure and ground state.", "The magnetic order is undecided, since the lowest states are too close to rank with confidence.", "The gap depends on the order: in r²SCAN+U and on the same k-points, another state, with opposed spins and no net moment, has a gap that is 0.31 eV wider."]}, "run_times": {"this_property": ["Our DFT code, r²SCAN+U single point with Bader charges (14 atoms, 200 k-points, spin-polarised): 19 s on 16 vCPUs (Intel Xeon)."]}}